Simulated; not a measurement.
{"formula": "Y2Zr4Al3C3", "space_group": "C2/c", "property": "electric field gradients and quadrupole couplings", "method": {"name": "r²SCAN", "program": "dft", "known_error": "In our tests on 74 crystals, 83 quadrupole couplings of various elements lay typically 10% from the measured ones, and within 25% four times in five, though small ones can be far off."}, "notes": ["The gradients are for atoms at rest. Vzz is the tensor's principal value of largest size. A coupling is the size of eQVzz/h, for the isotope's tabulated quadrupole moment Q (Stone, IAEA, INDC(NDS)-0833, 2021). A site's number counts its element's sites in the structure's order."], "structure": {"cell": {"a": 10.126, "b": 5.856, "c": 15.142, "beta": 103.22}, "sites": [["Y", "8f", 0.0448, 0.0823, 0.8907], ["Zr", "8f", 0.1103, 0.4096, 0.0815], ["Zr", "8f", 0.226, 0.419, 0.4186], ["Al", "4e", 0, 0.428, 0.25], ["Al", "8f", 0.2432, 0.1578, 0.2505], ["C", "4c", 0.25, 0.25, 0], ["C", "8f", 0.0863, 0.2589, 0.5001]], "relaxed_in": "r²SCAN", "starting_structure": "a calculated one from the Open Quantum Materials Database"}, "values": {"sites": {"Y": {"Vzz_1e21_V_per_m2": 4.71, "asymmetry": 0.11}, "Zr1": {"Vzz_1e21_V_per_m2": 2.17, "asymmetry": 0.36, "isotope": "91Zr", "quadrupole_coupling_size_MHz": 9.22, "highest_NQR_line_MHz": 2.7}, "Zr2": {"Vzz_1e21_V_per_m2": 2.03, "asymmetry": 0.36, "isotope": "91Zr", "quadrupole_coupling_size_MHz": 8.63, "highest_NQR_line_MHz": 2.53}, "Al1": {"Vzz_1e21_V_per_m2": -3.99, "asymmetry": 0.26, "Vzz_axis": "at 90° to its shortest bond (to Al)", "isotope": "27Al", "quadrupole_coupling_size_MHz": 14.1, "highest_NQR_line_MHz": 4.19}, "Al2": {"Vzz_1e21_V_per_m2": -3.96, "asymmetry": 0.27, "Vzz_axis": "at 90° to its shortest bond (to Al)", "isotope": "27Al", "quadrupole_coupling_size_MHz": 14.0, "highest_NQR_line_MHz": 4.16}, "C1": {"Vzz_1e21_V_per_m2": 1.22, "asymmetry": 0.29}, "C2": {"Vzz_1e21_V_per_m2": -0.79, "asymmetry": 0.44}}}, "ground_state": {"method": "r²SCAN", "program": "dft", "energy_above_hull_meV_per_atom": 47, "magnetic_order": "none"}, "notes_on_the_results": {"notes": ["By Löwdin's projections, Al1's p orbital along the axis of Vzz holds 1.05 electrons, and the two across it 0.73 each on average; Al2's p orbital along the axis of Vzz holds 1.04 electrons, and the two across it 0.73 each on average. These counts move charge from anions to cations, so they compare only between sites with like neighbours, and to about 0.03 electron. In our tests such counts followed large changes of a gradient, but not always those of about 10%.", "At Y, Zr1, Zr2, C1 and C2, a coarser mesh of k-points may change the gradient by up to a quarter, or by 0.04 × 10²¹ V/m² where it is small."]}, "run_times": {"this_property": ["r²SCAN single point with electric field gradients, 2 runs (24 atoms): 21 s (225 k-points) and 34 s (484 k-points) on 16 vCPUs (AMD EPYC).", "r²SCAN single point (24 atoms, 225 k-points): 26 s on 16 vCPUs (AMD EPYC).", "Together these used 22 vCPU-minutes."]}}